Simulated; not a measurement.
{"formula": "Ba2YGaTe5", "space_group": "Cmc2_1", "property": "point defect", "of": {"defect": "Ga vacancy"}, "method": {"name": "HSE06 supercell at one k-point, with the atoms held where r²SCAN+rVV10 left them after a search in PBEsol, and corrected for its size", "program": "VASP 6.6.1, with our DFT code for the band gap and the permittivities, and pydefect 0.10.1 for the correction", "known_error": "This sort of defect wasn't checked systematically, but donors' levels deeper than 0.1 eV were 0.3 eV from measured ones on average, and anion vacancies' 0.5 eV."}, "notes": ["Charges from +1 to −3 were calculated, in a supercell of 54 atoms whose images lie 12.1 Å apart. There, at one mean-value k-point, away from Γ, VASP relaxed 33 defect structures with PBEsol, and then, with r²SCAN+rVV10, the best at each charge that the defect held. A relaxation stops, often at its first step in the second functional, once it is predicted to gain under 4 meV more in the first or 8 meV in the second, and that gain is counted. One that runs out of steps may have up to 50 meV left. The size correction (after Kumagai and Oba) uses a static permittivity of 13.4 to 14.4 by axis.", "At a charge of −1 or above, the vacancy's holes can bond the anions around it in many ways. So further starting structures brought those anions together, or moved one towards the empty site. The most promising new structures, if any, were also relaxed in r²SCAN+rVV10, and count where it finds them clearly lower. A still lower one isn't ruled out.", "The remaining notes are on the crystal's structure and ground state.", "Without spin–orbit coupling, a narrow gap in r²SCAN+rVV10 of a compound of Sb, Te, Hg or Tl can be too wide as well as too narrow.", "With spin–orbit coupling a gap in r²SCAN+rVV10 is usually too narrow, so it needn't be nearer the real one than the gap without."], "caution": "Some of these results are doubtful; see the notes after them.", "structure": {"cell": {"a": 4.467, "b": 20.16, "c": 14.149}, "sites": [["Ba", "4a", 0, 0.1215, 0], ["Ba", "4a", 0, 0.1268, 0.3612], ["Y", "4a", 0, 0.204, 0.6625], ["Ga", "4a", 0, 0.4405, 0.2609], ["Te", "4a", 0, 0.0439, 0.653], ["Te", "4a", 0, 0.2969, 0.0175], ["Te", "4a", 0, 0.3126, 0.3168], ["Te", "4a", 0, 0.3518, 0.6795], ["Te", "4a", 0, 0.4984, 0.9207]], "relaxed_in": "r²SCAN+rVV10", "starting_structure": "a measured one from the Crystallography Open Database"}, "values": {"host_band_gap_eV": 1.08, "stable_charges": [1, -1], "transition_levels": [{"charges": "+1/-1", "above_valence_band_eV": 0.71, "below_conduction_band_eV": 0.37}]}, "ground_state": {"method": "r²SCAN+rVV10", "program": "our DFT code", "energy_above_hull_meV_per_atom": 0, "magnetic_order": "none"}, "notes_on_the_results": {"notes": ["VASP then ran HSE06 on five of the defect's structures and on the perfect cell, with the atoms held. Those are the states that were stable in r²SCAN or might become so, and the hybrid hasn't tested any other charge. The valence-band top is the perfect cell's highest level, moved by r²SCAN's step from its k-point to the true top, and the gap of 1.1 eV is HSE06's by our DFT code. These values leave out spin–orbit coupling, which narrows the ground state's gap by 0.23 eV.", "As the Fermi level rises through the gap, the defect's charge goes from +1 to −1. (+1/−1) lies 0.71 eV above the valence-band top and 0.37 eV below the conduction-band bottom. It takes more than one electron at once (negative U), and there the charge 0 lies 0.36 eV higher by a hydrogen-like estimate.", "Counting from the valence-band top, the study from r²SCAN+rVV10's energies, in the same gap, has (+1/−1) at 0.62 eV; (−1/−3) at 1.01 eV.", "At a charge of −1, its 4 nearest Te (at first 2.58 to 2.72 Å away) move by up to 0.3 Å outwards and 0.7 Å inwards, and two Te have formed a bond of 2.82 Å. At a charge of +1, one Te atom nearby moves 2.7 Å, into the empty site, and then has 4 Te at 2.88 to 3.46 Å.", "At a charge of +1 it has in effect become Te on Ga's site beside a vacancy of Te. No barrier to that change was calculated, so a plain vacancy may persist, with other levels. Only the nearest neighbours are listed, so longer bonds may be left out."]}, "run_times": {"this_property": ["Our DFT code, r²SCAN single point (18 atoms, 20 k-points): 29 s on 4 vCPUs (AMD EPYC).", "Our DFT code, r²SCAN single point (18 atoms, 81 k-points): 22 s on 16 vCPUs (AMD EPYC).", "Our DFT code, r²SCAN single point with band energies, 2 runs (18 atoms, 40 k-points): 23 s (bands at 16 k-points) and 54 s (bands at 66 k-points) on 16 vCPUs (AMD EPYC).", "Our DFT code, r²SCAN single point with band energies (18 atoms, 40 k-points, bands at 4 k-points): 37 s on 4 vCPUs (AMD EPYC 9R45).", "Our DFT code, HSE06 single point with band energies (18 atoms, 24 k-points, bands at 1 k-point): 4.0 min on 32 vCPUs (AMD EPYC).", "Our DFT code, r²SCAN DFPT Γ-point phonons, permittivity and Born charges with their ground state (18 atoms, 81 k-points, further k-points of its own for the field's response): 16 s on one H100 GPU.", "pydefect, finite-size charge corrections, 40 runs: 2 to 5 s each on 4 vCPUs, summing to 99 s.", "Its runs, timed or not, include those on the perfect crystal, and the semilocal search for the defect's structures."]}}